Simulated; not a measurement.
{"formula": "FeF2", "space_group": "P4_2/mnm", "property": "the elastic constants, and the bulk, shear and Young's moduli", "method": {"name": "small strains, starting from the crystal as relaxed in OFR2", "program": "VASP 6.6.1", "run_in": "OFR2", "as_run": ["VASP strained the relaxed crystal, in OFR2."], "in_general": "The cell is strained slightly along each independent direction, its atoms are relaxed, and the elastic constants are read from the stresses, in the ground state's own method and magnetic order. The moduli are Hill's means for a dense polycrystal at 0 K. They say how a perfect crystal gives at first, and nothing of when it yields or breaks. Our DFT code, VASP or ABINIT gives the forces and stresses, and our own scripts fit the constants to them. Outside our DFT code they also relax the atoms, and they correct VASP's stress for its cutoff."}, "notes": ["VASP strained the relaxed crystal, in OFR2."], "caution": "Some of these results are doubtful; see the notes after them.", "values": {"bulk_modulus_in_GPa": null, "shear_modulus_in_GPa": null, "Young's_modulus_in_GPa": null}, "structure": {"cell": {"a": 4.62, "c": 3.331}, "sites": [["Fe", "2a", 0, 0, 0], ["F", "4f", 0.3012, 0.3012, 0]], "relaxed_in": "OFR2", "starting_structure": "a measured one from the Crystallography Open Database"}, "notes_on_the_results": {"notes": ["Stiffness: no reliable result. A strained cell lies 0.7 meV per atom higher than it would if its stress were linear in the strain, so the stresses give no reliable elastic constants. That can happen where a strain lets an open shell's orbitals or spins settle into another state, or where the crystal is near an instability.", "A linear fit to the stresses all the same gives, in GPa, C₁₁ = 124, C₁₂ = 102, C₁₃ = 94.5, C₃₃ = 180, C₄₄ = 34.1, C₆₆ = 78.2 (atoms relaxed under strains of about 1%, x along a and y in the plane of a and b). Hill's mean of those gives a bulk modulus of 111 GPa and a shear modulus of 32.2 GPa. These numbers may be far off, and don't count as results."]}, "run_times": {"this_calculation": ["The learned potential PET-OMat, finite-difference Hessian to precondition DFT's relaxation, 5 runs (6 atoms): 14 to 15 s each on 4 vCPUs (AMD EPYC), summing to 72 s.", "VASP, OFR2 relaxation in a fixed cell for the elastic constants, 5 runs (6 atoms, 250 k-points, spin-polarised, 3 steps): 2.3 to 5.4 min each on 16 vCPUs (AMD EPYC), summing to 19 min.", "Together these used 5.3 vCPU-hours."]}}